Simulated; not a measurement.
{"series": "Core levels after adsorption of ZnEt2 on NHx-ended silicon nitride", "what_changes": "its form and face", "about": "These values are gathered from the members' own records, and the series may have further members that aren't given here. A pair of members is compared in the methods that have both. The methods disagree on it if two put it in opposite orders, each by more than any stated margin, and it's otherwise too close to tell if one is within that margin. Signs are counted likewise. A percentage is null where the mean size is within the margin. Agreement between methods doesn't show that they're right.", "quantities": [{"quantity": "Zn 2p3/2 binding energy from the clean face's vacuum level, in eV", "methods_and_checks": ["Plane-wave PAW DFT in VASP 6.6.1, as the difference of total energies with and without a core hole, corrected on a surface for the hole's periodic images. Each functional takes the same structure, which r²SCAN+rVV10 in our DFT code relaxed, mostly from a learned potential's proposal. Each element's binding energies are tied to one measured line, so the functionals' agreement on their size shows little, and it's their changes between members that test them. The runs have a frozen core, and on our test molecules r²SCAN's 2p shifts of Al, Si, P and S were on average 6 to 7% larger than all-electron PySCF's, by up to 0.6 eV, and some metals' were off by as large a share or more. A small shift whose initial- and final-state parts nearly cancel can be off by a larger one. A member with unlike atoms of an element gives the sort that its note names. Unless the quantity names an element, that atom can be of another element from one member to the next, as the one that binds comes first. Outside metals each face has its own zero, its vacuum level, so a change of binding energy between faces includes that of their potentials, and spectra wouldn't show it as it stands. Members can differ in their site and coverage, and their own records have the known errors."], "members": [{"member": "β-Si₃N₄(0001) with 6.0 NH₂ and 6.0 NH per nm²", "note": "2p3/2 of Zn in ZnEt2, bonded to 2 C, and to N of the surface; its sort is unchecked against measurements", "r²SCAN": 1025.39, "HSE06": 1025.38, "PBEsol": 1025.32}, {"member": "β-Si₃N₄(10-10) with 4.5 NH₂ and 4.5 NH per nm²", "note": "2p3/2 of Zn in ZnEt2, bonded to 2 C, and to N of the surface; its sort is unchecked against measurements", "r²SCAN": 1025.66, "HSE06": 1025.65, "PBEsol": 1025.59}], "agreement": {"margin": 0.1, "all methods": {"on_each_member's_sign": {"agree": 2, "disagree": 0}, "on_each_pair's_order": {"agree": 1, "disagree": 0}}, "HSE06 against r²SCAN": {"on_each_member's_sign": {"agree": 2, "disagree": 0}, "on_each_pair's_order": {"agree": 1, "disagree": 0}, "mean_difference": -0.01, "mean_absolute_difference_as_percent_of_the_mean_size": 0.0, "mean_absolute_difference_in_changes_between_members_as_percent_of_their_mean_size": 0.0}, "PBEsol against r²SCAN": {"on_each_member's_sign": {"agree": 2, "disagree": 0}, "on_each_pair's_order": {"agree": 1, "disagree": 0}, "mean_difference": -0.07, "mean_absolute_difference_as_percent_of_the_mean_size": 0.0, "mean_absolute_difference_in_changes_between_members_as_percent_of_their_mean_size": 0.0}}}, {"quantity": "shift from free ZnEt2's Zn bonded to 2 C, in eV", "methods_and_checks": ["Plane-wave PAW DFT in VASP 6.6.1, as the difference of total energies with and without a core hole, corrected on a surface for the hole's periodic images. Each functional takes the same structure, which r²SCAN+rVV10 in our DFT code relaxed, mostly from a learned potential's proposal. Each element's binding energies are tied to one measured line, so the functionals' agreement on their size shows little, and it's their changes between members that test them. The runs have a frozen core, and on our test molecules r²SCAN's 2p shifts of Al, Si, P and S were on average 6 to 7% larger than all-electron PySCF's, by up to 0.6 eV, and some metals' were off by as large a share or more. A small shift whose initial- and final-state parts nearly cancel can be off by a larger one. A member with unlike atoms of an element gives the sort that its note names. Unless the quantity names an element, that atom can be of another element from one member to the next, as the one that binds comes first. Outside metals each face has its own zero, its vacuum level, so a change of binding energy between faces includes that of their potentials, and spectra wouldn't show it as it stands. Members can differ in their site and coverage, and their own records have the known errors."], "members": [{"member": "β-Si₃N₄(0001) with 6.0 NH₂ and 6.0 NH per nm²", "note": "2p3/2 of Zn in ZnEt2, bonded to 2 C, and to N of the surface; counted from free ZnEt2's Zn bonded to 2 C; its sort is unchecked against measurements", "r²SCAN": -3.03, "HSE06": -3.03, "PBEsol": -3.05}, {"member": "β-Si₃N₄(10-10) with 4.5 NH₂ and 4.5 NH per nm²", "note": "2p3/2 of Zn in ZnEt2, bonded to 2 C, and to N of the surface; counted from free ZnEt2's Zn bonded to 2 C; its sort is unchecked against measurements", "r²SCAN": -2.76, "HSE06": -2.76, "PBEsol": -2.78}], "agreement": {"margin": 0.1, "all methods": {"on_each_member's_sign": {"agree": 2, "disagree": 0}, "on_each_pair's_order": {"agree": 1, "disagree": 0}}, "HSE06 against r²SCAN": {"on_each_member's_sign": {"agree": 2, "disagree": 0}, "on_each_pair's_order": {"agree": 1, "disagree": 0}, "mean_difference": 0.0, "mean_absolute_difference_as_percent_of_the_mean_size": 0.0, "mean_absolute_difference_in_changes_between_members_as_percent_of_their_mean_size": 0.0}, "PBEsol against r²SCAN": {"on_each_member's_sign": {"agree": 2, "disagree": 0}, "on_each_pair's_order": {"agree": 1, "disagree": 0}, "mean_difference": -0.02, "mean_absolute_difference_as_percent_of_the_mean_size": 0.7, "mean_absolute_difference_in_changes_between_members_as_percent_of_their_mean_size": 0.0}}}, {"quantity": "C 1s binding energy from the clean face's vacuum level, in eV", "methods_and_checks": ["Plane-wave PAW DFT in VASP 6.6.1, as the difference of total energies with and without a core hole, corrected on a surface for the hole's periodic images. Each functional takes the same structure, which r²SCAN+rVV10 in our DFT code relaxed, mostly from a learned potential's proposal. Each element's binding energies are tied to one measured line, so the functionals' agreement on their size shows little, and it's their changes between members that test them. The runs have a frozen core, and on our test molecules r²SCAN's 2p shifts of Al, Si, P and S were on average 6 to 7% larger than all-electron PySCF's, by up to 0.6 eV, and some metals' were off by as large a share or more. A small shift whose initial- and final-state parts nearly cancel can be off by a larger one. A member with unlike atoms of an element gives the sort that its note names. Unless the quantity names an element, that atom can be of another element from one member to the next, as the one that binds comes first. Outside metals each face has its own zero, its vacuum level, so a change of binding energy between faces includes that of their potentials, and spectra wouldn't show it as it stands. Members can differ in their site and coverage, and their own records have the known errors."], "members": [{"member": "β-Si₃N₄(0001) with 6.0 NH₂ and 6.0 NH per nm²", "note": "1s of C in ZnEt2, bonded to 2 H, C and Zn; its sort is unchecked against measurements", "r²SCAN": 287.23, "HSE06": 287.23, "PBEsol": 287.37}, {"member": "β-Si₃N₄(10-10) with 4.5 NH₂ and 4.5 NH per nm²", "note": "1s of C in ZnEt2, bonded to 2 H, C and Zn; its sort is unchecked against measurements", "r²SCAN": 287.65, "HSE06": 287.64, "PBEsol": 287.78}], "agreement": {"margin": 0.1, "all methods": {"on_each_member's_sign": {"agree": 2, "disagree": 0}, "on_each_pair's_order": {"agree": 1, "disagree": 0}}, "HSE06 against r²SCAN": {"on_each_member's_sign": {"agree": 2, "disagree": 0}, "on_each_pair's_order": {"agree": 1, "disagree": 0}, "mean_difference": -0.005, "mean_absolute_difference_as_percent_of_the_mean_size": 0.0, "mean_absolute_difference_in_changes_between_members_as_percent_of_their_mean_size": 2.4}, "PBEsol against r²SCAN": {"on_each_member's_sign": {"agree": 2, "disagree": 0}, "on_each_pair's_order": {"agree": 1, "disagree": 0}, "mean_difference": 0.135, "mean_absolute_difference_as_percent_of_the_mean_size": 0.0, "mean_absolute_difference_in_changes_between_members_as_percent_of_their_mean_size": 2.4}}}, {"quantity": "shift from free ZnEt2's C bonded to 2 H, C and Zn, in eV", "methods_and_checks": ["Plane-wave PAW DFT in VASP 6.6.1, as the difference of total energies with and without a core hole, corrected on a surface for the hole's periodic images. Each functional takes the same structure, which r²SCAN+rVV10 in our DFT code relaxed, mostly from a learned potential's proposal. Each element's binding energies are tied to one measured line, so the functionals' agreement on their size shows little, and it's their changes between members that test them. The runs have a frozen core, and on our test molecules r²SCAN's 2p shifts of Al, Si, P and S were on average 6 to 7% larger than all-electron PySCF's, by up to 0.6 eV, and some metals' were off by as large a share or more. A small shift whose initial- and final-state parts nearly cancel can be off by a larger one. A member with unlike atoms of an element gives the sort that its note names. Unless the quantity names an element, that atom can be of another element from one member to the next, as the one that binds comes first. Outside metals each face has its own zero, its vacuum level, so a change of binding energy between faces includes that of their potentials, and spectra wouldn't show it as it stands. Members can differ in their site and coverage, and their own records have the known errors."], "members": [{"member": "β-Si₃N₄(0001) with 6.0 NH₂ and 6.0 NH per nm²", "note": "1s of C in ZnEt2, bonded to 2 H, C and Zn; counted from free ZnEt2's C bonded to 2 H, C and Zn; its sort is unchecked against measurements", "r²SCAN": -2.22, "HSE06": -2.23, "PBEsol": -2.24}, {"member": "β-Si₃N₄(10-10) with 4.5 NH₂ and 4.5 NH per nm²", "note": "1s of C in ZnEt2, bonded to 2 H, C and Zn; counted from free ZnEt2's C bonded to 2 H, C and Zn; its sort is unchecked against measurements", "r²SCAN": -1.8, "HSE06": -1.82, "PBEsol": -1.83}], "agreement": {"margin": 0.1, "all methods": {"on_each_member's_sign": {"agree": 2, "disagree": 0}, "on_each_pair's_order": {"agree": 1, "disagree": 0}}, "HSE06 against r²SCAN": {"on_each_member's_sign": {"agree": 2, "disagree": 0}, "on_each_pair's_order": {"agree": 1, "disagree": 0}, "mean_difference": -0.015, "mean_absolute_difference_as_percent_of_the_mean_size": 0.7, "mean_absolute_difference_in_changes_between_members_as_percent_of_their_mean_size": 2.4}, "PBEsol against r²SCAN": {"on_each_member's_sign": {"agree": 2, "disagree": 0}, "on_each_pair's_order": {"agree": 1, "disagree": 0}, "mean_difference": -0.025, "mean_absolute_difference_as_percent_of_the_mean_size": 1.2, "mean_absolute_difference_in_changes_between_members_as_percent_of_their_mean_size": 2.4}}}, {"quantity": "shift from free ZnEt2's C bonded to 3 H and C, in eV", "methods_and_checks": ["Plane-wave PAW DFT in VASP 6.6.1, as the difference of total energies with and without a core hole, corrected on a surface for the hole's periodic images. Each functional takes the same structure, which r²SCAN+rVV10 in our DFT code relaxed, mostly from a learned potential's proposal. Each element's binding energies are tied to one measured line, so the functionals' agreement on their size shows little, and it's their changes between members that test them. The runs have a frozen core, and on our test molecules r²SCAN's 2p shifts of Al, Si, P and S were on average 6 to 7% larger than all-electron PySCF's, by up to 0.6 eV, and some metals' were off by as large a share or more. A small shift whose initial- and final-state parts nearly cancel can be off by a larger one. A member with unlike atoms of an element gives the sort that its note names. Unless the quantity names an element, that atom can be of another element from one member to the next, as the one that binds comes first. Outside metals each face has its own zero, its vacuum level, so a change of binding energy between faces includes that of their potentials, and spectra wouldn't show it as it stands. Members can differ in their site and coverage, and their own records have the known errors."], "members": [{"member": "β-Si₃N₄(0001) with 6.0 NH₂ and 6.0 NH per nm²", "note": "1s of C in ZnEt2, bonded to 3 H and C; counted from free ZnEt2's C bonded to 3 H and C; its sort is unchecked against measurements", "r²SCAN": -1.78, "HSE06": -1.78, "PBEsol": -1.8}, {"member": "β-Si₃N₄(10-10) with 4.5 NH₂ and 4.5 NH per nm²", "note": "1s of C in ZnEt2, bonded to 3 H and C; counted from free ZnEt2's C bonded to 3 H and C; its sort is unchecked against measurements", "r²SCAN": -1.74, "HSE06": -1.75, "PBEsol": -1.78}], "agreement": {"margin": 0.1, "all methods": {"on_each_member's_sign": {"agree": 2, "disagree": 0}, "on_each_pair's_order": {"agree": 0, "disagree": 0, "too_close_to_tell": 1}}, "HSE06 against r²SCAN": {"on_each_member's_sign": {"agree": 2, "disagree": 0}, "on_each_pair's_order": {"agree": 0, "disagree": 0, "too_close_to_tell": 1}, "mean_difference": -0.005, "mean_absolute_difference_as_percent_of_the_mean_size": 0.3, "mean_absolute_difference_in_changes_between_members_as_percent_of_their_mean_size": null}, "PBEsol against r²SCAN": {"on_each_member's_sign": {"agree": 2, "disagree": 0}, "on_each_pair's_order": {"agree": 0, "disagree": 0, "too_close_to_tell": 1}, "mean_difference": -0.03, "mean_absolute_difference_as_percent_of_the_mean_size": 1.7, "mean_absolute_difference_in_changes_between_members_as_percent_of_their_mean_size": null}}}, {"quantity": "shift from the substrate's own line, of a surface atom that the species has changed, in eV", "methods_and_checks": ["Plane-wave PAW DFT in VASP 6.6.1, as the difference of total energies with and without a core hole, corrected on a surface for the hole's periodic images. Each functional takes the same structure, which r²SCAN+rVV10 in our DFT code relaxed, mostly from a learned potential's proposal. Each element's binding energies are tied to one measured line, so the functionals' agreement on their size shows little, and it's their changes between members that test them. The runs have a frozen core, and on our test molecules r²SCAN's 2p shifts of Al, Si, P and S were on average 6 to 7% larger than all-electron PySCF's, by up to 0.6 eV, and some metals' were off by as large a share or more. A small shift whose initial- and final-state parts nearly cancel can be off by a larger one. A member with unlike atoms of an element gives the sort that its note names. Unless the quantity names an element, that atom can be of another element from one member to the next, as the one that binds comes first. Outside metals each face has its own zero, its vacuum level, so a change of binding energy between faces includes that of their potentials, and spectra wouldn't show it as it stands. Members can differ in their site and coverage, and their own records have the known errors."], "members": [{"member": "β-Si₃N₄(0001) with 6.0 NH₂ and 6.0 NH per nm²", "note": "1s of surface N bonded to 2 H and Si, and to Zn of the species; its sort is unchecked against measurements", "r²SCAN": 1.96, "HSE06": 1.96, "PBEsol": 1.81}, {"member": "β-Si₃N₄(10-10) with 4.5 NH₂ and 4.5 NH per nm²", "note": "1s of surface N bonded to 2 H and Si, and to Zn of the species; its sort is unchecked against measurements", "r²SCAN": 1.04, "HSE06": 1.03, "PBEsol": 0.92}], "agreement": {"margin": 0.1, "all methods": {"on_each_member's_sign": {"agree": 2, "disagree": 0}, "on_each_pair's_order": {"agree": 1, "disagree": 0}}, "HSE06 against r²SCAN": {"on_each_member's_sign": {"agree": 2, "disagree": 0}, "on_each_pair's_order": {"agree": 1, "disagree": 0}, "mean_difference": -0.005, "mean_absolute_difference_as_percent_of_the_mean_size": 0.3, "mean_absolute_difference_in_changes_between_members_as_percent_of_their_mean_size": 1.1}, "PBEsol against r²SCAN": {"on_each_member's_sign": {"agree": 2, "disagree": 0}, "on_each_pair's_order": {"agree": 1, "disagree": 0}, "mean_difference": -0.135, "mean_absolute_difference_as_percent_of_the_mean_size": 9.0, "mean_absolute_difference_in_changes_between_members_as_percent_of_their_mean_size": 3.3}}}]}